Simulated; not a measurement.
{"formula": "Ra2InO3Cl", "space_group": "P4/nmm", "property": "spin–orbit splittings at the band edges", "method": {"name": "r²SCAN with spin–orbit coupling", "program": "dft", "known_error": "In our tests on 11 semiconductors with no atom heavier than tellurium, r²SCAN's split-off energies were typically 5% under the measured ones (in Carrier and Wei, arXiv:cond-mat/0403409), while its gaps are usually too narrow, and its spin splittings have had only one test against measurement (Sakano et al., arXiv:1205.3005)."}, "notes": ["The bands, and so the gap, were made self-consistent with spin–orbit coupling, with no atom moved.", "The crystal has an inversion, which with time reversal keeps every level twofold, so no band's spins are split.", "The remaining notes are on the crystal's structure and ground state.", "Nearly all the compounds of Ra from which the hull is built are copies of like elements' compounds, so a missing competing phase is likelier than usual.", "The gap of an oxide of Zn, Cd, In or tetravalent Sn in r²SCAN is often half the real one."], "structure": {"origin_choice": 2, "cell": {"a": 4.297, "c": 15.564}, "sites": [["Ra", "2c", 0.25, 0.25, 0.0949], ["Ra", "2c", 0.25, 0.25, 0.3513], ["In", "2c", 0.25, 0.25, 0.7878], ["O", "2c", 0.25, 0.25, 0.9221], ["O", "4f", 0.75, 0.25, 0.2351], ["Cl", "2c", 0.25, 0.25, 0.5749]], "relaxed_in": "r²SCAN", "starting_structure": "a guess, made by putting other elements into another crystal's structure, with its cell estimated from like compounds, by learned potentials and a fit to DFT's volumes"}, "values": {"r²SCAN_gap_without_the_coupling_eV": 2.26, "r²SCAN_gap_with_the_coupling_eV": 2.26, "valence_top_at": "M", "conduction_bottom_at": "Γ", "valence_spin_splitting_meV": 0, "valence_spin_splitting_coefficient_α_eV_Å": 0, "conduction_spin_splitting_meV": 0, "conduction_spin_splitting_coefficient_α_eV_Å": 0}, "ground_state": {"method": "r²SCAN", "program": "dft", "energy_above_hull_meV_per_atom": 0, "magnetic_order": "none"}, "notes_on_the_results": {"notes": ["Without the coupling, neither edge is a threefold level that lies clear of the other bands, so no split-off energy is given."]}, "run_times": {"this_property": ["r²SCAN+SOC single point with band energies (14 atoms, 32 k-points, with a search for the band edges over many further k-points): 4.2 min on 16 vCPUs (Intel Xeon)."]}}